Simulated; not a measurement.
{"material": "amorphous Si₇₁P₁₉Sr₁₀ oxide", "family": "silicate glasses and oxynitrides", "design": {"base": "Si", "second": "P", "second_percent": 19, "third": "Sr", "third_percent": 10, "fourth": null, "fourth_percent": 0, "nitrogen": 0}, "nominal_atomic_percent": {"O": 66.61, "P": 6.34, "Si": 23.71, "Sr": 3.34}, "method": "One cell of this glass, which learned potentials quenched from the melt and DFT then relaxed. One cell's values scatter about the glass's. Springs kept the hot anions from pairing. So fast a quench leaves more disorder than a real glass has, and the composition may really crystallise or unmix. VASP then calculated the cells in r²SCAN+rVV10 at one k-point, without spin. A cell counts as relaxed if no force is over 0.15 eV/Å. A learned potential proposes how the ions follow a strain or a field, and directions in which it slides are pinned. That can leave one cell's modulus a fifth too high. The moduli are Voigt's averages, an upper bound. Neighbours are counted within 1.32 times the cation's usual distance to its three nearest anions, and their means are over the cations. The mean bond length averages each kind of bond's median. The formation energy is from the elements' crystals and molecules, whose runs had their own cutoff and k-meshes, with no correction. The electrons' responses are plain r²SCAN's. The spectrum is of independent electrons on a finer mesh, with the empty bands raised by HSE06's shift. Tauc's line is fitted where α is 30,000 to 200,000 per cm, and no gap is given where it ends well below the cells' lowest transitions. The index is at 633 nm, from ε∞ in a finite field, with that spectrum's dispersion.", "check_against_measurements": {"summary": "Against measurements on dense films and bulk glasses of oxides and oxynitrides, this method's mean error, and its root-mean-square error in a change, were: density 1% low and 5% (45 cases); Young's modulus 18% low and 21% (29 cases); index 1% high and 3% (34 cases); dielectric constant κ 3% low and 37% (76 cases); Tauc gap 13% low and 23% (31 cases, and 1 with no value). Over amorphous materials of all sorts, they were 1% high and 2% for 50 bond lengths, and 1% high and 13% for 53 coordination numbers. No formation energy or thermal conductivity was compared.", "properties": {"density": {"bar": "met", "least_change_taken_as_resolved": "12%"}, "Young's modulus": {"bar": "missed, with an error in a change of 21% (23% among films), against a bar of 11% and 64% for predicting no change", "least_change_taken_as_resolved": "26%"}, "refractive index": {"bar": "missed, with an error in a change of 4.1% among films, against a bar of 3.5% and 19% for predicting no change", "least_change_taken_as_resolved": "7%"}, "dielectric constant κ": {"bar": "missed, with an error in a change of 37% (45% among films), against a bar of 15% and 90% for predicting no change", "least_change_taken_as_resolved": "57%"}, "Tauc gap": {"bar": "missed, with an error in a change of 23%, against a bar of 9% and 39% for predicting no change", "least_change_taken_as_resolved": "26%"}, "mean bond length": {"bar": "missed, with an error in a change of 2.7% among films, against a bar of 2% and 22% for predicting no change", "least_change_taken_as_resolved": "4%"}, "mean coordination number": {"bar": "missed, with an error in a change of 13% (15% among films), against a bar of 10% and 69% for predicting no change", "least_change_taken_as_resolved": "17%"}}}, "atoms_in_the_cell": {"O": 64, "P": 6, "Si": 23, "Sr": 3}, "density_g_per_cm3": 2.468, "youngs_modulus_gpa": 59.264, "mean_coordination": 4.219, "mean_bond_length_angstrom": 1.726, "formation_energy_ev_per_atom": -2.846, "bulk_modulus_gpa": 29.885, "shear_modulus_gpa": 25.337, "failures": [], "structure_from_the_learned_potential": {"cubic_cell_side_angstrom": 11.246, "positions_angstrom": {"O": [[8.687, 1.871, 9.033], [1.619, 1.362, 8.087], [1.365, 4.06, 0.651], [5.791, 6.045, 0.642], [7.033, 2.756, 4.326], [8.62, 9.731, 1.062], [6.189, 0.648, 6.608], [1.881, 10.203, 4.711], [1.486, 5.113, 3.022], [8.32, 7.627, 6.628], [1.994, 7.616, 3.425], [6.401, 7.134, 4.679], [8.05, 3.003, 6.729], [0.458, 9.631, 1.123], [4.244, 0.137, 9.179], [4.562, 7.073, 2.591], [3.06, 9.157, 1.585], [10.928, 7.123, 1.264], [6.916, 0.218, 1.751], [4.228, 7.824, 10.717], [0.827, 7.559, 7.636], [6.847, 10.054, 4.874], [0.229, 5.663, 10.138], [4.006, 9.122, 3.962], [9.645, 2.531, 4.579], [8.013, 10.651, 9.984], [2.448, 6.516, 1.007], [9.078, 1.035, 0.362], [2.851, 2.151, 10.17], [2.947, 5.822, 9.836], [8.177, 3.335, 2.033], [1.291, 6.088, 5.469], [9.797, 4.27, 8.229], [6.707, 1.624, 10.778], [9.926, 8.542, 10.572], [8.372, 0.667, 5.504], [4.479, 0.756, 0.58], [8.188, 8.429, 8.958], [6.921, 8.32, 11.104], [2.283, 11.014, 11.092], [5.759, 2.512, 1.956], [7.946, 10.155, 7.159], [0.342, 0.807, 4.188], [0.488, 2.884, 9.797], [2.809, 1.32, 4.575], [7.255, 4.064, 8.953], [6.122, 6.448, 9.376], [6.136, 4.859, 2.942], [1.966, 0.117, 2.474], [9.982, 3.827, 0.119], [6.513, 5.638, 6.944], [6.195, 8.289, 7.248], [9.988, 5.105, 2.368], [9.36, 0.365, 2.886], [3.794, 4.586, 1.839], [10.721, 2.553, 2.295], [4.726, 4.396, 8.443], [8.656, 7.247, 2.432], [4.001, 10.365, 6.146], [10.799, 6.903, 3.723], [2.279, 3.738, 8.303], [2.776, 8.201, 5.915], [1.418, 8.083, 10.577], [3.096, 6.058, 7.256]], "P": [[7.657, 8.7, 7.577], [1.826, 0.4, 3.999], [1.765, 2.446, 9.074], [9.992, 6.645, 2.414], [3.227, 9.5, 5.275], [7.178, 11.013, 5.956]], "Si": [[5.948, 1.282, 0.926], [8.13, 1.013, 10.254], [6.726, 7.028, 6.168], [5.051, 5.599, 2.006], [8.228, 2.299, 5.334], [3.546, 0.626, 10.47], [5.759, 7.211, 10.744], [3.354, 8.132, 2.79], [1.904, 7.009, 6.679], [0.19, 4.229, 10.725], [6.178, 5.119, 8.452], [10.313, 1.546, 3.485], [1.1, 6.377, 3.93], [8.548, 0.033, 1.525], [2.241, 5.0, 1.587], [8.333, 9.187, 10.683], [0.043, 8.343, 0.198], [8.562, 3.327, 8.258], [9.704, 3.655, 1.671], [2.728, 7.119, 10.765], [6.78, 3.374, 2.852], [1.942, 10.291, 1.216], [3.243, 5.04, 8.477]], "Sr": [[6.795, 8.665, 2.944], [3.958, 1.251, 7.111], [10.147, 6.57, 8.468]]}}, "structure_relaxed_by_dft": {"cubic_cell_side_angstrom": 11.255, "positions_angstrom": {"O": [[8.698, 1.876, 9.043], [1.621, 1.368, 8.095], [1.363, 4.059, 0.638], [5.794, 6.061, 0.642], [7.052, 2.771, 4.337], [8.631, 9.736, 1.065], [6.179, 0.664, 6.599], [1.88, 10.206, 4.711], [1.487, 5.112, 3.012], [8.321, 7.65, 6.632], [1.983, 7.618, 3.415], [6.399, 7.135, 4.684], [8.076, 3.01, 6.744], [0.458, 9.648, 1.123], [4.255, 0.146, 9.177], [4.558, 7.078, 2.594], [3.063, 9.167, 1.591], [10.928, 7.149, 1.274], [6.932, 0.223, 1.755], [4.225, 7.833, 10.72], [0.843, 7.524, 7.665], [6.833, 10.072, 4.881], [0.215, 5.678, 10.165], [3.998, 9.118, 3.984], [9.662, 2.522, 4.593], [8.015, 10.672, 10.0], [2.446, 6.515, 0.994], [9.099, 1.034, 0.368], [2.856, 2.152, 10.176], [2.944, 5.836, 9.825], [8.184, 3.329, 2.036], [1.29, 6.082, 5.465], [9.83, 4.273, 8.255], [6.733, 1.651, 10.812], [9.925, 8.552, 10.578], [8.364, 0.666, 5.516], [4.495, 0.753, 0.572], [8.183, 8.458, 8.962], [6.922, 8.336, 11.111], [2.292, 11.03, 11.104], [5.76, 2.51, 1.975], [7.917, 10.169, 7.163], [0.352, 0.803, 4.182], [0.504, 2.893, 9.79], [2.81, 1.309, 4.586], [7.286, 4.081, 8.97], [6.134, 6.459, 9.388], [6.148, 4.868, 2.939], [1.975, 0.115, 2.482], [9.987, 3.803, 0.101], [6.531, 5.645, 6.959], [6.192, 8.292, 7.256], [9.997, 5.113, 2.325], [9.373, 0.364, 2.894], [3.8, 4.59, 1.831], [10.729, 2.556, 2.297], [4.747, 4.403, 8.465], [8.655, 7.241, 2.432], [3.974, 10.345, 6.182], [10.796, 6.883, 3.721], [2.302, 3.737, 8.315], [2.746, 8.197, 5.907], [1.411, 8.094, 10.589], [3.116, 6.042, 7.236]], "P": [[7.65, 8.715, 7.583], [1.831, 0.392, 4.003], [1.781, 2.451, 9.077], [9.992, 6.646, 2.408], [3.214, 9.493, 5.29], [7.165, 11.03, 5.959]], "Si": [[5.957, 1.287, 0.938], [8.144, 1.026, 10.272], [6.732, 7.034, 6.175], [5.057, 5.606, 2.007], [8.242, 2.302, 5.348], [3.557, 0.626, 10.476], [5.76, 7.227, 10.752], [3.352, 8.138, 2.796], [1.907, 6.991, 6.682], [0.184, 4.227, 10.723], [6.2, 5.127, 8.467], [10.327, 1.546, 3.489], [1.096, 6.374, 3.925], [8.564, 0.031, 1.53], [2.244, 4.998, 1.575], [8.334, 9.203, 10.691], [0.035, 8.358, 0.199], [8.588, 3.333, 8.274], [9.707, 3.65, 1.658], [2.721, 7.128, 10.764], [6.788, 3.38, 2.859], [1.947, 10.303, 1.218], [3.261, 5.042, 8.476]], "Sr": [[6.807, 8.68, 2.956], [3.943, 1.24, 7.094], [10.152, 6.579, 8.483]]}}, "run_times": ["melt and quench on the learned potential PET-MAD-S 1.6 (with VASP's single points, to correct its pressure), 6 runs (96 to 99 atoms): 5,105 to 5,728 s each on 4 vCPUs (AMD EPYC).", "r²SCAN+rVV10 relaxation in VASP, 6 runs (96 to 99 atoms): 300 to 1,706 s each on 16 vCPUs (AMD EPYC, Intel Xeon).", "r²SCAN response to a field in VASP, 4 runs (96 to 99 atoms): 1,014 to 1,768 s each on 16 vCPUs (AMD EPYC, Intel Xeon).", "r²SCAN response to a field in VASP (again, by damped steps, as the Born charges had missed their sum rule), 2 runs (96 to 99 atoms): 2,434 to 2,601 s each on 16 vCPUs (AMD EPYC).", "r²SCAN+rVV10 force constants in VASP, 4 runs (96 to 99 atoms): 698 to 937 s each on 16 vCPUs (AMD EPYC, Intel Xeon).", "r²SCAN+rVV10 elastic constants in VASP, 6 runs (96 to 99 atoms): 814 to 1,401 s each on 16 vCPUs (AMD EPYC, Intel Xeon).", "HSE06 levels in VASP, 4 runs (96 to 99 atoms): 131 to 195 s each on 16 vCPUs (AMD EPYC, Intel Xeon).", "r²SCAN optical spectrum in VASP, 4 runs (96 to 99 atoms): 358 to 763 s each on 16 vCPUs (AMD EPYC, Intel Xeon)."]}